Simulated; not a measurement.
{"formula": "Ca3Fe2Si3O12", "space_group": "Ia-3d", "property": "magnetic ground state among collinear orders", "method": {"name": "r²SCAN+U (U = 2.5 eV on Fe)", "program": "dft", "known_error": "On oxides and halides with a U in our tests, it told rightly whether a magnet has a net moment or is an antiferromagnet in 158 of 184, missed measured ordered moments by 0.3 μB on average, and gave an order to 10 of 11 that really have none. Its competing phases and elements may have used one too. Put on one zero, their energies agreed within 0.13 meV per atom in nine of ten, but about one magnetic run in fifty ended in another state."}, "notes": ["The moments are spins alone, and a site's is that within a sphere whose radius is about 0.4 of its atom's shortest bond.", "In our tests on oxides, the gap in r²SCAN with a U missed measured ones by 0.5 eV on average, and was about as often too wide as too narrow."], "caution": "Some of these results are doubtful; see the notes after them.", "values": {"magnetic_order": "antiferromagnetic", "kind_of_order_is_decided_in_this_method": true, "net_moment_μB_per_formula_unit": 0.0, "site_moments_μB": {"Fe": [4.07, -4.07], "O": [0.08, -0.08]}, "list_of_orders": [{"order": "the ground state's order (spins opposed in half of the Fe–Fe pairs at 5.23 Å and all at 6.04 Å)", "energy_meV_per_magnetic_atom": -7.2}, {"order": "spins opposed in half of the Fe–Fe pairs at 5.23 Å and 2/3 at 6.04 Å", "energy_meV_per_magnetic_atom": -6.2}, {"order": "spins opposed in 5/8 of the Fe–Fe pairs at 5.23 Å and half at 6.04 Å", "energy_meV_per_magnetic_atom": -5.9}, {"order": "spins opposed in half of the Fe–Fe pairs at 5.23 Å and 7/12 at 6.04 Å", "energy_meV_per_magnetic_atom": -5.5}, {"order": "spins opposed in all of the Fe–Fe pairs at 5.23 Å and none at 6.04 Å", "energy_meV_per_magnetic_atom": -5.2}, {"order": "parallel spins", "energy_meV_per_magnetic_atom": 0}]}, "structure": {"cell": {"a": 12.071}, "sites": [["Ca", "24c", 0.125, 0, 0.25], ["Fe", "16a", 0, 0, 0], ["Si", "24d", 0.375, 0, 0.25], ["O", "96h", 0.0395, 0.049, 0.6558]], "relaxed_in": "r²SCAN+U (U = 2.5 eV on Fe)", "starting_structure": "a measured one from the Crystallography Open Database"}, "ground_state": {"method": "r²SCAN+U", "program": "dft", "energy_above_hull_meV_per_atom": 0}, "notes_on_the_results": {"notes": ["By their coarse meshes of k-points, the list's energies can be several meV off.", "Spins are opposed in half of the Fe–Fe pairs at 5.23 Å and in all at 6.04 Å. The spins form (111) layers 1.7 Å apart, two up and two down.", "This is the lowest state found from 16 collinear starts. The list's distances and energies, per Fe, are from rougher runs with fewer k-points, on the structure relaxed from parallel spins. With the full k-points, and relaxed only where that promised a gain, this state lies 7.2 meV per Fe below parallel spins. Relaxing this order promised next to no gain, so its structure is the one to which the parallel start relaxed. The list leaves out further states, from −5.0 up."]}}